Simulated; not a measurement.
{"property": "capture of carriers at a defect's level", "host": "monoclinic HfO₂", "formula": "HfO2", "space_group": "P2_1/c", "defect": "W on a site of Hf next to an interstitial O", "symbol": "W_Hf–O_i", "level": "(+1/0)", "method": "Every value is calculated by DFT, and not measured, in our plane-wave PAW DFT code. Each is under its method's name: the screened hybrid HSE06; DD-r²SCAN, which is r²SCAN with a share of 1/ε∞ = 0.22 of unscreened exact exchange; the middle-range hybrid HISS; or plain r²SCAN, whose gap is too narrow. The cell has 144 sites, on r²SCAN's lattice, with one mean-value k-point and smooth cutoffs centred on 510 eV (HSE06 and HISS) and 540 eV (DD-r²SCAN and r²SCAN). Each charge's start came from a search of many sites, shapes and spins in r²SCAN and HSE06, on an earlier build, or from further HSE06 relaxations that bettered it. HSE06 relaxed those starts. To find two states that a downhill path joins, one charge's structure is then given the other charge and relaxed. Each method relaxed both states at those spins, and followed each along the line through the minima, with closed shells kept unpolarised. Lower electronic states were searched for at both minima's structures, and not at the other points. The points take a looser SCF tolerance than the default, which moved a test's energy by under 0.2 meV. Where the carrier leaves its orbital on the defect, the difference of the two curves is extended as a straight line. Levels have Kumagai and Oba's correction (Phys. Rev. B 89, 195205), and count from that method's own band edges. The ions beyond the cell are added, as a second vibration that a point charge displaces, to the relaxation energies, Huang–Rhys factors, light, barriers and cross-sections. Cross-sections follow Alkauskas, Yan and Van de Walle (Phys. Rev. B 90, 075202), on each method's anharmonic curves. All take HSE06's electron–phonon coupling with the bands within 26 meV of the edge, uncorrected for the cell's charge, and a point charge's Sommerfeld factor at HSE06's harmonic mean mass. That analysis is by our own code. There is no spin–orbit coupling, dispersion term, vibrational entropy or narrowing of the gap by vibrations.", "lab_check": {"result": "This kind missed most of the marks that were set before it was compared with measurements. Only its levels passed. The figures are HSE06's, mostly for Si, Ge and GaN, and no gate oxide or silicon nitride was checked.", "levels": "Passed in HSE06 and DD-r²SCAN, and missed in the other two. 55 of 57 were found, and missed by 0.13 eV on average (10% of the gap), and by up to 0.67. DD-r²SCAN's missed by 0.13, HISS's by 0.18 and r²SCAN's by 0.28. Differences within a host missed by 0.14 eV, which is 90% of their mean size, though those over 0.2 eV had the right sign in 93% of pairs. The only three in oxides (Ga₂O₃ and ZnO) were all about 0.4 eV too shallow (34 to 71% of their depth). HSE06's gaps of GaN and AlN are 8% too narrow, and the other hybrids' 5 to 16% too wide. Oxides' gaps may be further off.", "relaxation_energies": "Missed. 20 were too large by 0.17 eV on average (53% of the measured mean), as an offset and not a factor, and the other hybrids' were larger still. In GaN about 0.07 eV of that comes from how the measured ones are defined. Changes within a host were good to 28%, and those over 0.1 eV had the right sign in 96% of pairs. Ten phonon energies were 37% too low, largely as they leave out the ions beyond the cell.", "light": "Missed. All 16 energies were too low, by 0.45 eV on average (17%; DD-r²SCAN's missed by 12% and HISS's by 11%) and by up to 1.3 in ZnO, though changes over 0.2 eV within a host all had the right sign. Ten widths in GaN were within 11% on average, but their order was unreliable.", "cross_sections": "Missed badly. 30 of 44 got a value. The 16 that release under three times their relaxation energy were off by a median factor of 10, and by up to 10⁵. The other 14 were off by a median factor of about 6,000, and by up to 10¹⁰ or more, nearly all too low, as were all 7 at attractive centres.", "barriers": "Missed. The cross-sections' own had a value for only 11, which missed by 0.02 eV on average, or as much as their size. Of the 16 classical barriers on the curves, 8 were under 0.1 eV, and the rest were 0.12 to 2.3 eV. So a high barrier or a small cross-section here doesn't show that the real capture is slow."}, "known_error": "A random sample, of 69 levels of 25 defects, was repeated in HSE06 in a cell about twice as large, at one k-point. In gaps over 2 eV the levels moved by 0.3% of the gap on average, the relaxation energies by 1.5% of their mean and the barriers by 5% of theirs. In narrower gaps those were 1.3%, 7% and 27%, the last mostly in a few cases. Cross-sections typically moved under twofold, but at worst by over 10⁵ (in Ge). By the later, fuller set of those repeats, about one in nine distances between the minima, and one in seven Huang–Rhys factors, moved by 10% or more. Searching 26 crossings in all coordinates changed their barriers by about 20% of their mean, and lowered 5 by over 0.1 eV. In a small cell, VASP's HSE06 repeated 172 sums of the two relaxation energies to 0.3% of their mean in the wider gaps, and to 0.5% in the narrower. In one more it ended in another electronic state, and was 55% higher. A barrier that rests on an extended curve is rough. Searching 61 defects again, with three times the random moves, found a lower state at 7 of their 183 stable charges (4%).", "definitions": "Q is the mass-weighted distance along the straight line from the higher charge's minimum (x = 0) to the lower's (x = 1). A charge's relaxation energy is its energy at the other's structure above its own minimum. Its phonon energy is from the cell's curvature along Q about that minimum, and its Huang–Rhys factor counts the phonons in its relaxation. A barrier on the curves is the least classical energy at which the two states meet, with the carrier at its band's edge. Tunnelling or a crossing off the line can make a real activation energy far lower, and a repulsive centre's field adds to it. Marcus's is (released − λ)²/4λ, for the mean relaxation energy λ, where the two are within twofold. A capture is inverted if it releases more than the final charge's relaxation energy. Light's energies are vertical ones, between the level and that band's edge. They're given where they lie in the gap and both charges keep the carrier on the defect, and don't show that it glows. A width is at half height, for a Gaussian. It takes one vibration along the line for all those in the cell, and so is narrower than they would give wherever soft and stiff ones both take part. A cross-section is for direct capture by many phonons alone, into one final structure, and is the coefficient over √(3kT/m), with the density-of-states mass. It leaves out capture through excited or hydrogen-like states, other vibrations, Auger capture and light, so a real one can be far larger. The carrier is taken to be in its band, though many oxides trap holes by themselves. A host's atom between the sites, with an empty site beside it, has sometimes just swung aside by about 1 Å, with its bonds whole. A small v is a vacancy.", "notes_with_values_in_HSE06_unless_they_name_another_method": ["In this host HSE06 traps a hole with no defect, about 0.11 eV from its band's edge. So a defect binds one only by as much as its level is deeper than that.", "Some of these results are doubtful; see the notes after them."], "band_gap_eV": {"HSE06": 5.72, "DD-r²SCAN": 6.58, "HISS": 6.58, "r²SCAN": 4.59}, "level_above_valence_band_eV": {"HSE06": 1.22, "DD-r²SCAN": 1.66, "HISS": 1.68, "r²SCAN": 0.53}, "distance_between_the_minima_u½Å": {"HSE06": 3.56, "DD-r²SCAN": 3.56, "HISS": 3.6, "r²SCAN": 3.36}, "longest_move_of_an_atom_Å": {"HSE06": 0.34, "DD-r²SCAN": 0.32, "HISS": 0.31, "r²SCAN": 0.33}, "part_of_each_relaxation_energy_from_ions_beyond_the_cell_eV": 0.28, "states": [{"charge": 1, "net_spin_μB": 1, "structure_in_HSE06": "One O lies between the sites, with 4 O at 2.00 to 2.51 Å, 1 W at 2.06 Å and 2 Hf at 2.18 to 2.43 Å. One W lies on a 7-fold site of Hf, with 8 O at 1.85 to 2.39 Å. Those two atoms are 2.06 Å apart.", "relaxation_is_a_rough_one_from_an_extended_curve_in": "r²SCAN", "relaxation_energy_eV": {"HSE06": 1.41, "DD-r²SCAN": 1.5, "HISS": 1.62, "r²SCAN": 1.3}, "phonon_energy_meV": {"HSE06": 29, "DD-r²SCAN": 30, "HISS": 31, "r²SCAN": 28}, "Huang_Rhys_factor": {"HSE06": 42.0, "DD-r²SCAN": 44.0, "HISS": 47.0, "r²SCAN": 40.0}}, {"charge": 0, "net_spin_μB": 0, "structure_in_HSE06": "One O lies between the sites, with 1 W at 1.95 Å, 2 Hf at 2.23 to 2.28 Å and 8 O at 2.24 to 2.87 Å. One W lies on a 7-fold site of Hf, with 8 O at 1.85 to 2.49 Å. Those two atoms are 1.95 Å apart. Of the host's other atoms, these have drawn together: O–Hf from 3.73 to 2.81 Å.", "relaxation_energy_eV": {"HSE06": 1.81, "DD-r²SCAN": 1.86, "HISS": 1.94, "r²SCAN": 1.61}, "phonon_energy_meV": {"HSE06": 31, "DD-r²SCAN": 32, "HISS": 32, "r²SCAN": 31}, "Huang_Rhys_factor": {"HSE06": 52.0, "DD-r²SCAN": 53.0, "HISS": 55.0, "r²SCAN": 46.0}}], "electron_capture": {"reaction": "W_Hf–O_i(+1) + e⁻ → W_Hf–O_i(0)", "centre": "attractive", "energy_released_eV": {"HSE06": 4.5, "DD-r²SCAN": 4.92, "HISS": 4.9, "r²SCAN": 4.06}, "barrier_rests_on_an_extended_curve_in": "HSE06, DD-r²SCAN, HISS and r²SCAN", "Marcus's_barrier_eV": {"HSE06": 1.3, "DD-r²SCAN": 1.56, "HISS": 1.36, "r²SCAN": 1.17}, "emitted_light_eV": {"HSE06": 2.69, "DD-r²SCAN": 3.06, "HISS": 2.95, "r²SCAN": 2.45}, "its_width_at_0_K_eV": {"HSE06": 0.65, "DD-r²SCAN": 0.66, "HISS": 0.68, "r²SCAN": 0.62}, "absorbed_light_that_frees_the_carrier_eV": {"DD-r²SCAN": 6.42, "HISS": 6.51}, "doubts_on_the_cross_section": "An attractive centre often captures much faster through its hydrogen-like states.", "direct_multiphonon_cross_section_at_300_K_cm²": {"HSE06": 2.4e-24, "DD-r²SCAN": "under 1e-24", "HISS": "under 1e-24", "r²SCAN": 1.8e-23}, "in_HSE06": {"coupling_eV_per_u½Å": 0.0099, "coupling_taken_at": "W_Hf–O_i(0)", "Sommerfeld_factor_at_300_K": 10.0, "coefficient_at_300_K_cm³_per_s": 2.2e-17, "cross_section_cm²": {"150 K": "under 1e-24", "450 K": 1.6e-22}}}, "hole_capture": {"reaction": "W_Hf–O_i(0) + h⁺ → W_Hf–O_i(+1)", "centre": "neutral", "energy_released_eV": {"HSE06": 1.22, "DD-r²SCAN": 1.66, "HISS": 1.68, "r²SCAN": 0.53}, "barrier_rests_on_an_extended_curve_in": "DD-r²SCAN and r²SCAN", "barrier_on_the_curves_eV": {"HSE06": 0.01, "DD-r²SCAN": 0.01, "HISS": 0.0}, "Marcus's_barrier_eV": {"HSE06": 0.02, "DD-r²SCAN": 0.0, "HISS": 0.0, "r²SCAN": 0.15}, "emitted_light_eV": {"DD-r²SCAN": 0.16, "HISS": 0.06}, "absorbed_light_that_frees_the_carrier_eV": {"HSE06": 3.03, "DD-r²SCAN": 3.52, "HISS": 3.62, "r²SCAN": 2.14}, "direct_multiphonon_cross_section_at_300_K_cm²": {"HSE06": 1.2e-15, "DD-r²SCAN": 1.5e-15, "HISS": 1.6e-15, "r²SCAN": 1.4e-17}, "its_range_among_the_hybrids_in_decades": 0.1, "in_HSE06": {"coupling_eV_per_u½Å": 0.006, "coupling_taken_at": "W_Hf–O_i(+1)", "Sommerfeld_factor_at_300_K": 1.0, "coefficient_at_300_K_cm³_per_s": 7.8e-09, "cross_section_cm²": {"150 K": 1.8e-15, "450 K": 8.8e-16}, "its_activation_energy_near_300_K_eV": -0.02}}, "agreement_between_methods": {"the_level_lies": {"in the gap's lower half": "HSE06, DD-r²SCAN, HISS and r²SCAN"}, "the_lower_barrier_on_the_curves_is": {"the hole's": "HSE06, DD-r²SCAN, HISS and r²SCAN"}, "the_electron's_capture_is": {"inverted": "HSE06, DD-r²SCAN, HISS and r²SCAN"}, "the_hole's_capture_is": {"not inverted": "HSE06 and r²SCAN", "inverted": "DD-r²SCAN and HISS"}, "range_of_λ_among_the_hybrids_as_percent_of_its_mean": 10}, "atoms_in_HSE06": {"orbital_that_takes_the_carrier": "By Löwdin's projections at x = 0.5 and one k-point, which can make like atoms differ, it has 48% on O1 (mostly p) and 32% on O4 (mostly p), and 1% on the half of the atoms that is furthest from the defect.", "bonds_and_near_distances_that_change_most_Å_from_+1_to_0": ["O1–O4 2.00 → 2.31", "O2–Hf3 3.012 → 2.809", "Hf2–O1 2.428 → 2.228", "O1–W1 2.061 → 1.947", "O5–W1 2.028 → 2.141", "Hf2–O14 2.182 → 2.294", "O13–Hf1 2.227 → 2.334"], "columns": "atom | place at x = 0, in Å from the defect's middle | move to x = 1, in Å | moments at x = 0 and 1, in μB | Bader charges likewise", "nearest_atoms": ["O1 | -0.32 -0.91 -0.38 | 0.08 -0.09 0.31 | 0.56 0.00 | -0.91 -1.22", "W1 | 0.32 0.91 0.38 | -0.08 -0.06 -0.04 | -0.01 0.00 | 3.20 3.17", "O2 | -0.91 0.14 1.52 | -0.07 0.15 0.09 | 0.01 0.00 | -1.17 -1.18", "O3 | -1.09 2.11 0.04 | -0.02 0.02 -0.02 | 0.00 0.00 | -1.22 -1.23", "O4 | -0.13 0.66 -1.61 | 0.00 0.04 -0.03 | 0.38 0.00 | -1.04 -1.25", "O5 | 1.07 2.29 1.65 | 0.00 0.01 0.02 | 0.00 0.00 | -1.33 -1.35", "O6 | 1.97 0.04 -0.47 | 0.01 -0.01 -0.01 | 0.00 0.00 | -1.32 -1.34", "Hf1 | 0.85 -1.20 -2.19 | -0.06 0.05 0.10 | 0.00 0.00 | 2.78 2.78", "O7 | 1.50 -0.08 1.97 | -0.01 0.00 0.01 | 0.00 0.00 | -1.35 -1.36", "O8 | 1.53 2.58 -0.83 | 0.02 0.02 -0.01 | 0.01 0.00 | -1.36 -1.36", "Hf2 | -2.36 -1.52 0.78 | 0.11 0.03 -0.03 | 0.00 0.00 | 2.79 2.78", "O9 | -1.30 -3.15 0.13 | -0.06 -0.09 0.01 | 0.03 0.00 | -1.33 -1.34", "O10 | 1.61 -2.62 -0.81 | -0.01 -0.01 0.01 | 0.00 0.00 | -1.40 -1.40", "O11 | -0.83 -2.28 -2.55 | -0.05 0.06 0.07 | 0.00 0.00 | -1.35 -1.36", "O12 | -0.87 2.99 -2.52 | -0.02 0.06 0.00 | 0.02 0.00 | -1.34 -1.35", "O13 | 1.96 -2.69 -3.41 | -0.01 0.00 0.01 | 0.00 0.00 | -1.41 -1.41", "Hf3 | -2.84 1.42 3.45 | 0.03 -0.02 -0.02 | 0.00 0.00 | 2.79 2.79", "O14 | -3.94 -2.65 1.76 | 0.01 -0.01 0.01 | 0.00 0.00 | -1.40 -1.41"]}, "curves_in_HSE06": {"columns": "x | Q in u½Å | the cell's energy in eV above its own minimum, of W_Hf–O_i(+1) | of W_Hf–O_i(0). Brackets mark a point that the curve leaves out, as one charge's electrons are changing their state there or before it, and a dash one that wasn't obtained.", "points": ["-1.33 | -4.74 | (2.200) | –", "-0.99 | -3.52 | 1.407 | (5.568)", "-0.66 | -2.35 | 0.611 | 4.154", "-0.33 | -1.18 | 0.151 | 2.723", "0.00 | 0.00 | 0.000 | 1.528", "0.25 | 0.89 | 0.080 | 0.854", "0.50 | 1.78 | 0.310 | 0.377", "0.75 | 2.67 | 0.672 | 0.093", "1.00 | 3.56 | 1.129 | 0.000", "1.31 | 4.64 | (1.363) | 0.137", "1.64 | 5.83 | – | 0.596", "1.98 | 7.06 | – | 1.397", "2.35 | 8.35 | – | 2.597"]}, "host_crystal": {"primitive_cell_Å": ["5.1136 0.0000 -0.0068", "0.0000 5.1816 0.0000", "-0.8647 0.0000 5.2237"], "supercell_matrix": [[-1, 2, -1], [1, 2, 1], [2, -1, -1]], "nearest_image_Å": 12.4, "means_over_directions_in_r²SCAN": {"optical_permittivity": 4.55, "static_permittivity": 17.6, "mean_longitudinal_optical_phonon_meV": 83}, "masses_of_one_band_and_valley_in_HSE06": {"electron": {"density_of_states": 1.6, "harmonic_mean": 1.3}, "hole": {"density_of_states": 3.1, "harmonic_mean": 2.7}}}, "notes_on_the_results": {"notes_with_values_in_HSE06_unless_they_name_another_method": ["This W_Hf–O_i(+1) lies 0.22 eV above the lowest that was found at that charge, and so is metastable. The level between the two charges' lowest states is at 1.44 eV from the valence band's edge.", "W_Hf–O_i(+1) is never the lowest charge (a negative U), by at least 0.31 eV: +2 and 0 are equal at 1.75 eV from the valence band's edge."]}, "run_times": ["HSE06 relaxation and search for lower electronic states in our DFT code, 4 runs (145 atoms): 34 to 46 s each on one H100.", "HSE06 in our DFT code: both charges' relaxations, the points of both curves, and the searches for lower electronic states (145 atoms): 224 s on one H100.", "HSE06 relaxation of the perfect supercell, and band edges in the primitive cell, in our DFT code (144 atoms): 19 s on one H200.", "HSE06 electron–phonon couplings with the band edges in our DFT code (145 atoms): 166 s on one H100.", "DD-r²SCAN in our DFT code: both charges' relaxations, the points of both curves, and the searches for lower electronic states (145 atoms): 300 s on one H100.", "DD-r²SCAN relaxation of the perfect supercell, and band edges in the primitive cell, in our DFT code (144 atoms): 17 s on one H200.", "HISS in our DFT code: both charges' relaxations, the points of both curves, and the searches for lower electronic states (145 atoms): 280 s on one H100.", "HISS relaxation of the perfect supercell, and band edges in the primitive cell, in our DFT code (144 atoms): 49 s on one H200.", "r²SCAN in our DFT code: both charges' relaxations, the points of both curves, and the searches for lower electronic states (145 atoms): 1,447 s on 32 vCPUs (AMD EPYC 9755).", "r²SCAN relaxation of the perfect supercell, and band edges in the primitive cell, in our DFT code (144 atoms): 20 s on 32 vCPUs (AMD EPYC)."]}